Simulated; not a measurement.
{"material": "A free film of polar orthorhombic (Pca2₁) Hf0.5Zr0.5O2 with (011) faces, 8 layers of cations thick, at its crystal's own lattice, with 5 × (H2O taken up) on each face of the cell", "series": ["A free film of polar orthorhombic (Pca2₁) Hf0.5Zr0.5O2 with (011) faces, 8 layers of cations thick, at its crystal's own lattice, with both faces ended alike. What changes is the ending.", "A free film of a compound in the phase polar orthorhombic (Pca2₁) with (011) faces, 8 layers of cations thick, at its crystal's own lattice, with 5 × (H2O taken up) on each face of the cell. What changes is the compound.", "A free film of Hf0.5Zr0.5O2 with faces that come from the fluorite cube's {110}, 8 layers of cations thick, at its crystal's own lattice, with 5 × (H2O taken up) on each face of the cell. What changes is the phase and its face.", "A free film of polar orthorhombic (Pca2₁) Hf0.5Zr0.5O2 with (011) faces, 8 layers of cations thick, at its crystal's own lattice, with n × (H2O taken up) on each face of the cell. What changes is the number n."], "method": "Plane-wave PAW DFT in VASP 6.6.1, with static nuclei and a 600 eV cutoff, on a neutral periodic film of Zr8Hf8O42H20 with 14 Å of vacuum and a dipole correction. It was cut from the crystal's r²SCAN+rVV10 structure (indexed on a cell of 5.248, 5.039 and 5.061 Å at 90.0°, 90.2° and 90.0°), with a face of 5.248 × 7.142 Å at 89.9°. Hf and Zr fill alternate planes, which cross the film. Energies are on a 2×1 k-mesh that is shifted off Γ. Levels are on a 2×2 one with Γ, which can miss a band's edge, and so are HSE06's energies, as differences from r²SCAN+rVV10's. One-shot HSE06 is HSE06's energy and levels on r²SCAN+rVV10's orbitals, without self-consistency. There is no vibrational energy, substrate or electrode. The learned potential PET-MAD, with an electrostatic term of ours, relaxed 2824 arrangements of a face on 2 cuts of the crystal, with the inside held, and then 64 whole films. It also relaxed 2 starts made from the forms that like films take at another thickness or strain, in a smaller cell or in a like compound, or from its own with Hf and Zr exchanged. With steps from PET-MAD, r²SCAN+rVV10 relaxed 8 structures, and this is the lowest that keeps the phase. The others ended +0.00, +0.00, +0.00, +0.06, +0.08, +0.10 and +0.12 eV from it. No larger cell was searched, and no other phase unless this film or a like one fell into it. Every atom was free, with no symmetry. The other functionals' values are single points on that structure and on its crystal's. By our own marks, a film keeps its phase if at most a twentieth of its middle layers' bonds break, as few are new, and as vectors they lie within 0.35 Å of the crystal's on average. A bond that moves by over 1.2 Å counts as broken.", "known_errors": ["r²SCAN+rVV10's adsorption energies of water, with no vibrations, against 10 heats measured on oxides' powders: 39% off on average (our mark is 25%), and 10 are too large in size; the changes between them are 59% off (mark 50%), and 26 of 33 go the right way. This missed our marks.", "r²SCAN+rVV10's adsorption energies of water and ammonia, with no vibrations, against 6 from thermal desorption off single faces of TiO2 and MgO: 24% off on average (our mark is 25%), and 5 are too large in size; the changes between them are 40% off (mark 50%), and 6 of 6 go the right way. This met our marks.", "r²SCAN+rVV10's surface energies with water, against 7 measured on powders: 62% off on average (our mark is 25%), and 0 are too large in size; the changes between them are 92% off (mark 50%), and 13 of 17 go the right way. This missed our marks.", "The crystals' ionisation energies in HSE06, one-shot or self-consistent, against 9 from photoemission on oxides and GaN: 7% off on average (our mark is 10%), and 3 are too large in size; the changes between them are 71% off (mark 50%), and 24 of 27 go the right way. This missed our marks.", "A search with twice the effort, from another seed, found a lower form, by over 0.02 J/m², in 3 of 34 films with an ending or moved ions that keep their phase. The largest gain was 0.09 J/m², or 8% of their mean surface energy.", "The records give the forms so found, but a film with no such start may have missed as much.", "With hydrogen on the faces, the levels depend on which of several nearly tied arrangements is lowest. In 33 of our first 94 watered films with several forms, those within 0.1 eV of each other differed by over 0.5 eV in the vacuum's step, and by up to 1.9 eV, or 30% of an ionisation energy.", "In PBEsol, Quantum ESPRESSO's energies for each area differ from VASP's by 1.1% on average, in 82 of our bare films.", "On average over the 306 of our bare Hf0.5Zr0.5O2 films that had both, one-shot HSE06 differs from self-consistent HSE06 by 0.2% in the energy for each area, +0.05 eV (+0.6%) in the ionisation energy and +0.13 eV (+2.4%) in the gap."], "doubts": ["Some of these results are doubtful; see the notes after them."], "thickness_at_the_crystal's_density_nm": 1.43, "r²SCAN+rVV10_phase": "Of the 81 bonds that its middle has as cut, it has broken 0, and it has made 1 new. As vectors they lie 0.16 Å from the crystal's. The coordination there is 6.5. So it keeps its phase.", "energies": {"about": "The film's energy over that of its crystal and the gases, for the area of its two faces, so it's their mean. The cell takes up 10 H2O, as free molecules at 0 K.", "excess_energy_J_per_m2": {"r²SCAN+rVV10": -0.634, "r²SCAN": -0.606, "PBEsol": -0.754, "LDA": -1.326, "one-shot HSE06": -0.425}, "the_compound's_usual_phase": "monoclinic (P2₁/c)", "the_film's_energy_over_that_phase's_crystal_and_the_gases_meV_per_cation": {"r²SCAN+rVV10": -146.6, "r²SCAN": -122.7, "PBEsol": -165.2, "LDA": -344.3, "one-shot HSE06": -58.2}, "its_own_crystal's_part_of_that_meV_per_cation": {"r²SCAN+rVV10": 38.7, "r²SCAN": 54.6, "PBEsol": 55.2, "LDA": 43.3, "one-shot HSE06": 66.1}, "coverage": "13.34 × (H2O taken up) per nm²", "energy_of_the_change_from_the_bare_film_eV": {"for": "each (H2O taken up)", "r²SCAN+rVV10": -1.248, "r²SCAN": -1.115, "PBEsol": -1.126, "LDA": -1.499, "one-shot HSE06": -0.964, "methods_agree_on_the_sign": "yes"}}, "r²SCAN+rVV10_stress": {"about": "The film's stress beyond its crystal's, as the mean of its two faces. It's positive where a face would shrink, and x is along the cell's first axis.", "excess_stress_N_per_m": {"xx": -1.48, "yy": -2.85, "xy": -0.22}}, "r²SCAN+rVV10_polarisation": {"the_crystal's_bound_charge_by_formal_charges": "0.91 e on each face of the cell (39 μC/cm²), positive on the bottom", "cations'_mean_shift_against_the_anions_along_x_y_and_the_normal_A": {"in_the_crystal": [0.016, 0.204, -0.203], "in_the_film's_middle": [0.018, 0.195, -0.063]}, "about_that_shift": "The film's is the crystal's, plus the mean change in each middle cation's offset from the centre of the 8 anions that are its nearest in the unstrained crystal.", "that_shift_in_the_middle_along_the_crystal's_as_percent_of_it": 63}, "levels_eV": {"the_top's_vacuum_over_the_bottom's": {"r²SCAN+rVV10": 2.75, "r²SCAN": 2.75, "PBEsol": 2.56, "LDA": 2.59}, "about_the_edges": "Against the vacuum beside each face. The film's own edges are its last filled and first empty levels, wherever in the film they lie. The crystal's edges are those of the bulk, placed by the mean potential at the middle layers' cations, so they leave out surface states and confinement.", "the_film's_own_edges": {"r²SCAN+rVV10": {"top": {"ionisation_energy": 7.08, "electron_affinity": 3.95}, "bottom": {"ionisation_energy": 4.32, "electron_affinity": 1.19}, "gap": 3.13}, "one-shot HSE06": {"top": {"ionisation_energy": 7.85, "electron_affinity": 3.45}, "bottom": {"ionisation_energy": 5.09, "electron_affinity": 0.69}, "gap": 4.4}}, "the_crystal's_edges": {"r²SCAN+rVV10": {"top": {"ionisation_energy": 7.88, "electron_affinity": 3.3}, "bottom": {"ionisation_energy": 5.12, "electron_affinity": 0.54}, "gap": 4.58}, "one-shot HSE06": {"top": {"ionisation_energy": 8.63, "electron_affinity": 2.83}, "bottom": {"ionisation_energy": 5.87, "electron_affinity": 0.08}, "gap": 5.79}}, "change_in_the_crystal's_ionisation_energy_from_the_bare_film_as_the_faces'_mean": {"r²SCAN+rVV10": 0.25, "one-shot HSE06": 0.25, "methods_agree_on_the_sign": "yes"}, "a_triplet's_energy_over_this_state_in_r²SCAN+rVV10": "about 4.6. "}, "r²SCAN+rVV10_structure": {"about": "Coordinations are Hoppe's effective ones, with their weighted bond lengths. An anion's charge is Bader's, with its hydrogens'. A face's anions are those down to 1.2 Å under its outer layer of cations.", "space_group_within_0.05_A": "P1", "its_cut_leaves_two_like_faces": false, "the_crystal": {"coordination": 6.8, "bond_A": 2.139, "bader_charge_e": 2.67, "anions": ["4 O on 3 cations at 2.11 Å, -1.33 e", "4 O on 4 cations at 2.18 Å, -1.34 e"]}, "layers_of_cations_from_the_top": {"coordination": [6.6, 6.6, 6.6, 6.4, 6.5, 6.5, 6.9, 6.6], "bond_A": [2.126, 2.129, 2.132, 2.121, 2.129, 2.127, 2.139, 2.125], "bader_charge_e": [2.69, 2.67, 2.67, 2.67, 2.67, 2.66, 2.68, 2.68]}, "spacings_between_them_A": [1.783, 1.787, 1.775, 1.83, 1.773, 1.865, 1.62], "their_changes_from_the_crystal's_percent": [0.3, -0.4, -0.1, 2.0, -0.2, 4.0, -8.8], "each_face's_anions_and_any_foreign_ones_inside": {"top": ["2 O on 3 cations at 2.07 Å, -1.28 e", "2 OH on 1 cation at 2.07 Å, -0.67 e", "2 OH on 2 cations at 2.16 Å, -0.70 e", "2 OH2 on 0 cations, +0.00 e", "1 OH2 on 1 cation at 2.25 Å, +0.01 e"], "bottom": ["2 O on 3 cations at 2.08 Å, -1.30 e", "2 OH on 1 cation at 2.12 Å, -0.69 e", "1 OH on 2 cations at 2.18 Å, -0.71 e", "1 OH on 3 cations at 2.24 Å, -0.69 e", "2 OH2 on 0 cations, -0.01 e", "1 OH2 on 1 cation at 2.28 Å, -0.01 e"]}, "cell_A": [[5.248, 0.0, 0.0], [0.018, 7.142, 0.0], [0.0, 0.0, 35.1]], "fractional_positions": {"H": "0.6042 0.9401 0.8000; 0.0675 0.9203 0.7860; 0.6965 0.8179 0.7664; 0.2995 0.8317 0.7638; 0.2362 0.1379 0.7522; 0.6999 0.1057 0.7487; 0.5967 0.5478 0.7466; 0.0254 0.2564 0.7314; 0.8266 0.9976 0.7019; 0.1807 0.9314 0.6970; 0.6824 0.7100 0.3073; 0.6600 0.2643 0.2946; 0.4917 0.9506 0.2759; 0.8959 0.4175 0.2590; 0.3643 0.3984 0.2587; 0.8441 0.8592 0.2572; 0.2458 0.8881 0.2513; 0.4473 0.2026 0.2491; 0.0773 0.6334 0.2416; 0.1645 0.7044 0.2000", "O": "0.7523 0.9198 0.7841; 0.2477 0.9387 0.7792; 0.5681 0.6722 0.7368; 0.2135 0.2503 0.7359; 0.7270 0.1846 0.7262; 0.3632 0.9540 0.6932; 0.8674 0.8940 0.6838; 0.2699 0.4977 0.6806; 0.7469 0.4524 0.6738; 0.1356 0.2118 0.6438; 0.6275 0.1414 0.6318; 0.2260 0.7487 0.6310; 0.7308 0.7134 0.6248; 0.3427 0.4645 0.5906; 0.8522 0.3982 0.5823; 0.2643 0.0015 0.5792; 0.7680 0.9627 0.5728; 0.1369 0.7204 0.5406; 0.6341 0.6525 0.5295; 0.2240 0.2484 0.5277; 0.7221 0.2130 0.5236; 0.3547 0.9639 0.4901; 0.8595 0.9068 0.4778; 0.2836 0.5016 0.4765; 0.7795 0.4656 0.4726; 0.1373 0.2208 0.4397; 0.6255 0.1465 0.4260; 0.2313 0.7522 0.4259; 0.7297 0.7139 0.4201; 0.3273 0.4743 0.3814; 0.8530 0.3930 0.3808; 0.2650 0.0083 0.3761; 0.7690 0.9708 0.3656; 0.1811 0.7405 0.3318; 0.6727 0.6234 0.3290; 0.2619 0.2412 0.3248; 0.7631 0.2407 0.3177; 0.7828 0.9104 0.2810; 0.3042 0.9793 0.2710; 0.0348 0.4861 0.2706; 0.5170 0.3283 0.2511; 0.0949 0.7474 0.2238", "Zr": "0.4634 0.2472 0.6838; 0.9664 0.9766 0.6263; 0.4654 0.7410 0.5808; 0.9701 0.4759 0.5293; 0.4749 0.2393 0.4781; 0.9682 0.9845 0.4231; 0.4721 0.7549 0.3761; 0.0376 0.4766 0.3315", "Hf": "0.5360 0.7020 0.6786; 0.0237 0.4889 0.6346; 0.5259 0.2248 0.5782; 0.0268 0.9945 0.5285; 0.5355 0.7272 0.4755; 0.0310 0.4972 0.4294; 0.5331 0.2308 0.3702; 0.0431 0.0057 0.3225"}}, "notes_on_the_results": {"doubts": ["By formal charges, the crystal's polarisation and any moved ions leave over 11 μC/cm² on each face. So its energy and stress include those of the field and the changed polarisation throughout it, and aren't its faces' own.", "The bare film that its change counts from is only metastable, 0.35 J/m² over one that has left the phase, in r²SCAN+rVV10.", "Some of its molecules are on no cation, and can turn at little cost, so its levels and the vacuum's step are those of just one of many nearly tied arrangements."]}, "run_times": ["a crystal's r²SCAN+rVV10 relaxation in VASP, with steps from PET-MAD, 5 runs (12 to 24 atoms): 246 to 776 s each on 16 vCPUs (AMD EPYC, Intel Xeon).", "a search of the faces with the learned potential PET-MAD, 6 runs (48 to 78 atoms): 553 to 2,544 s each on 16 vCPUs (AMD EPYC, Intel Xeon).", "a film's r²SCAN+rVV10 relaxation in VASP, with steps from PET-MAD, 14 runs (48 to 78 atoms): 423 to 2,193 s each on 16 vCPUs (AMD EPYC, Intel Xeon).", "relaxations with the learned potential PET-MAD, 4 runs (48 to 78 atoms): 52 to 83 s each on 8 vCPUs (AMD EPYC, Intel Xeon).", "a film's single points in VASP, in r²SCAN+rVV10, r²SCAN, PBEsol and the LDA, with Bader's charges by critic2, 2 runs (48 to 78 atoms): 595 to 1,087 s each on 16 vCPUs (AMD EPYC, Intel Xeon).", "a film's r²SCAN+rVV10 single point in VASP, as a triplet (78 atoms): 2,350 s on 16 vCPUs (AMD EPYC).", "a film's one-shot HSE06 single point in VASP, after one in r²SCAN+rVV10, 2 runs (48 to 78 atoms): 780 to 1,822 s each on 16 vCPUs (AMD EPYC).", "a crystal's single points in VASP, in r²SCAN+rVV10, r²SCAN, PBEsol and the LDA, with Bader's charges by critic2 (12 atoms): 135 s on 8 vCPUs (AMD EPYC).", "a crystal's one-shot HSE06 single point in VASP, after one in r²SCAN+rVV10, 3 runs (12 atoms): 174 to 210 s each on 8 vCPUs (AMD EPYC).", "a crystal's single points in VASP, in r²SCAN+rVV10, r²SCAN, PBEsol and the LDA, with Bader's charges by critic2, 2 runs (12 atoms): 169 to 322 s each on 16 vCPUs (AMD EPYC).", "a film's HSE06 single point in VASP, after one in r²SCAN+rVV10 (48 atoms): 4,811 s on 32 vCPUs (AMD EPYC).", "a crystal's HSE06 single point in VASP, after one in r²SCAN+rVV10 (12 atoms): 1,441 s on 32 vCPUs (AMD EPYC).", "a molecule's r²SCAN+rVV10 relaxation in VASP, and its single points in the other functionals (3 atoms): 457 s on 16 vCPUs (AMD EPYC)."]}